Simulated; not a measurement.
{"formula": "MnPd6Pt5", "space_group": "Cmmm", "property": "altermagnetism and spin splitting", "method": {"name": "r²SCAN", "program": "dft", "known_error": "Its classing of a given order agreed with a second analysis for all 137 antiferromagnets in our tests, so it is as sure as the calculated order and structure."}, "notes": ["These values belong to the calculated collinear order, which may well not be the real one, and another order would have others.", "The values leave out spin–orbit coupling.", "The remaining notes are on the crystal's structure and ground state.", "r²SCAN can give a metal moments that are too large, or that the real one lacks, and can choose the wrong order."], "caution": "The crystal's structure or ground state is in some doubt; see the notes after the results.", "values": {"is_altermagnet": false, "largest_spin_moment_within_a_sphere_μB": 4.13}, "structure": {"cell": {"a": 3.92, "b": 11.733, "c": 7.831}, "sites": [["Mn", "2a", 0, 0, 0], ["Pd", "4l", 0, 0.5, 0.2452], ["Pd", "8n", 0, 0.1666, 0.2465], ["Pt", "2d", 0, 0, 0.5], ["Pt", "4i", 0, 0.3368, 0], ["Pt", "4j", 0, 0.3356, 0.5]], "relaxed_in": "r²SCAN", "starting_structure": "a calculated one from the Alexandria database"}, "ground_state": {"method": "r²SCAN", "program": "dft", "energy_above_hull_meV_per_atom": 26, "magnetic_order": "antiferromagnetic", "kind_of_order_is_decided_in_this_method": false}, "notes_on_the_results": {"notes": ["In the calculated order, spins are parallel out to 6.19 Å, and opposed in half of the Mn–Mn pairs at 7.84 Å and in none at 8.31 Å. The real crystal's pattern can be another.", "It isn't an altermagnet, since a translation takes one spin's atoms to the other's, which makes the two spins' bands the same at every k-point. None of the orders that were searched is one.", "The remaining notes are on the crystal's structure and ground state.", "The magnetic order is undecided, since the lowest states are too close to rank with confidence."]}}